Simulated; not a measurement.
{"formula": "SnTe", "space_group": "Fm-3m", "property": "relaxed structure and ground state", "method": {"name": "SCAN", "program": "VASP 6.6.1", "in_general": "The crystal is relaxed with density functional theory in VASP, a plane-wave PAW code, using SCAN, a meta-GGA functional, with spin. DFT starts from a learned potential's guess (PET-MAD or PET-OMat) where that lies near the starting structure, and from the starting structure too where the guess goes far. A few collinear magnetic orders are tried wherever a moment survives, and the relaxation keeps the starting symmetry unless such an order lowers it. All this is at 0 K, for perfectly ordered crystals, without zero-point energy, spin–orbit coupling, a Hubbard U or long-range dispersion forces. VASP gives the energies, forces and stresses, and our own optimiser moves the atoms and the cell, with the stress corrected for the finite cutoff."}, "values": {"volume_Å3_per_atom": 31.91, "density_g_per_cm3": 6.41, "formation_energy_eV_per_atom": -0.205, "band_gap_eV": 0.0, "magnetic_order": "none"}, "structure": {"cell": {"a": 6.344}, "sites": [["Sn", "4a", 0, 0, 0], ["Te", "4b", 0.5, 0.5, 0.5]], "relaxed_in": "SCAN", "starting_structure": "a measured one from the Crystallography Open Database", "before_relaxation": {"space_group": "Fm-3m", "cell": {"a": 6.32}, "sites": [["Sn", "4a", 0, 0, 0], ["Te", "4b", 0.5, 0.5, 0.5]]}}, "measured": ["Measured at an unlisted temperature: a = 6.320 Å (Russian Journal of Inorganic Chemistry 31, 729, 1986; COD 4031692). The relaxed volume is 1.1% larger."], "notes_on_the_results": {"notes": ["Relaxed SnTe: space group Fm-3m, 2 atoms in the primitive cell, 31.91 Å³ per atom, 6.41 g/cm³", "Neighbours: Sn has 6 Te at 3.17 Å [SnTe₆ octahedron]. Te has 6 Sn at 3.17 Å.", "Formation energy: −0.205 eV per atom, from grey Sn (space group Fd-3m) and trigonal Te (space group P3_121).", "Magnetism: no moments survive from a start with parallel spins.", "Band gap (SCAN): none, or under 0.05 eV, as the valence and conduction bands touch or nearly do. They are at most 0.03 eV apart, and the search goes no further. The density of states at the Fermi level, averaged over about 0.1 eV, is under 0.02 per eV per atom."]}, "run_times": {"this_calculation": ["VASP, SCAN single point, 2 runs (2 atoms): 36 s (7×7×7 k-mesh) and 51 s (4×4×4 k-mesh, spin-polarised, light settings) on 4 vCPUs (AMD EPYC).", "The learned potential PET-OMat, finite-difference Hessian to precondition DFT's relaxation (2 atoms): 11 s on 4 vCPUs (AMD EPYC).", "VASP, SCAN relaxation (2 atoms, 9×9×9 k-mesh, 2 steps): 81 s on 4 vCPUs (AMD EPYC).", "VASP, SCAN single point with band energies (2 atoms, 7×7×7 k-mesh, bands at 285 k-points): 3.7 min on 4 vCPUs (AMD EPYC).", "Together these used 27 vCPU-minutes."]}}